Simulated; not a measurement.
{"material": "amorphous SiO₂/largely crystalline HfO₂ with an oxide layer of 75% Ta and 25% Sn", "family": "dipole layers between amorphous silica and largely crystalline hafnia", "design": {"dopant": "Ta", "codopant": "Sn", "share": 25}, "added_cations_1e14_per_cm2": {"Sn": 1.81, "Ta": 5.44}, "method": "Learned potentials made this structure. NEP89 quenched the two films, and PET-MAD relaxed them, and then, with every mass set to 25 u, melted the middle of the stack at 5000 K, held it at 3200 K for 4.5 ps, cooled it to 1400 K in 9 ps and then to 100 K, and relaxed it. r²SCAN at 500 eV (PAW, Γ point, dipole correction) then relaxed it for up to 12 steps, towards 0.12 eV/Å. Atoms tagged 0 stayed where the potentials put them, and those tagged 2 moved as one body. The undoped stacks' and crystalline oxides' values were calculated beforehand in the DFT code, with the same PAW files. A threshold shift is the vacuum step of a blank, which is the same stack with a layer of HfO₂, less this stack's.", "check_against_measurements": "This method missed its check: for six elements, differences between mean shifts were 0.32 V off, where 0.25 was allowed and predicting no change gives 0.44. That supports a large change's direction, and not its size. The other quantities are unchecked. No measured shift was compared for Sn.", "limits": "There is no silicon channel, gate metal or fixed charge, and the layer was put at the interface by hand. The potentials have no explicit long-range electrostatics. PET-MAD's energies favour large dipoles more than r²SCAN's do, so it probably exaggerates differences between layers. The slab's free faces can set its gap. The melt's height is fixed by an assumed volume for each oxide, which the added thickness mostly repeats.", "note": "This is one small glass. Its step scatters from glass to glass by 0.6 to 1.2 V, depending on the layer, so only the mean of many is a prediction. A state's shares are as the DFT code divides it among the atoms, and another division would give other shares.", "zero_of_the_shifts": "The blank only adds HfO₂ to HfO₂, which should shift nothing, yet its vacuum step lies 0.26 ± 0.05 V from that of the stack with no layer, for an unknown cause. So the zero of these shifts is unsure by about that much, and those from the blank were mostly more negative than the measured ones. This layer's mean shift is negative from the blank and positive from the stack with no layer, so the calculation doesn't show which way it moves a threshold.", "threshold_shift_of_all_cells_V": {"mean": -0.155, "standard_error": 0.073, "cells": 118, "mean_from_the_stack_with_no_layer": 0.145}, "r2SCAN": {"vacuum_step_hafnia_less_silica_eV": -1.579, "slab_gap_eV": 3.725, "highest_filled_state_shares": {"Si": 0.01, "O": 0.96, "Hf": 0.02, "Ta": 0.01, "Sn": 0.01}, "lowest_empty_state_shares": {"Si": 0.0, "O": 0.34, "Hf": 0.08, "Ta": 0.57, "Sn": 0.0}, "threshold_shift_V": -0.204, "largest_force_left_eV_per_angstrom": 0.094, "dopants": {"Sn": {"effective_coordination_number": 4.39, "oxygen_bond_angstrom": 1.979, "share_of_its_oxygens_on_Si": 0.67, "share_of_its_oxygens_on_Hf": 0.44}, "Ta": {"effective_coordination_number": 4.86, "oxygen_bond_angstrom": 1.932, "share_of_its_oxygens_on_Si": 0.22, "share_of_its_oxygens_on_Hf": 0.63}}, "Si_O_Si_bridges": 40, "oxygens_on_one_Si": 16, "O_O_bonds": 0}, "structure_from_the_learned_potentials": {"cell_angstrom": [10.5, 10.5, 30.0], "elements": "Si Si Si O O Si O Si O O O O O Si O Si O Si O O O Si O O Si O O O O O Si Si Si O Si Si O Si O O O O Si O Si O O O O O Si Si O O O Si Si O O O Si O O Si O O O O O O O O O O Hf O Hf Hf Hf O O Hf O O O O O O Hf Hf O Hf Hf O O Hf Hf O O Hf Hf Hf O O O Hf O Hf O Hf Hf O O O O O Hf O O Hf O O O O O O O O O O Hf O O O O O Hf O O Hf O O O Hf O Ta O O O O O O Sn O O O Ta O O O O O Ta Ta O Ta Ta O O O Sn", "tags": "011111111000010101011101111100100011001111100111110000000001000010010111211122221121122112212122121221212111221211121122111121211211222121222221111111111111111111111111111", "positions_angstrom": [[6.223, 4.49, 6.723], [6.011, 4.654, 9.694], [7.982, 2.666, 10.879], [4.757, 6.788, 11.932], [9.701, 5.813, 12.469], [3.684, 6.164, 10.862], [0.922, 4.762, 9.796], [10.371, 5.099, 13.781], [2.79, 5.241, 11.821], [4.187, 0.811, 6.072], [7.568, 8.087, 6.174], [6.368, 3.982, 8.251], [7.666, 4.291, 5.975], [5.582, 0.426, 14.361], [9.73, 7.758, 7.655], [6.504, 3.109, 13.356], [4.166, 2.169, 8.266], [9.366, 3.902, 16.403], [9.373, 4.705, 7.909], [7.919, 2.878, 12.53], [1.886, 2.049, 10.669], [2.793, 0.866, 11.347], [4.89, 8.663, 6.527], [2.238, 9.856, 11.143], [9.655, 7.322, 11.842], [6.774, 5.992, 10.221], [8.721, 7.388, 10.526], [6.909, 6.787, 13.313], [3.679, 10.112, 8.366], [10.27, 10.38, 7.383], [7.266, 10.302, 9.686], [9.988, 9.17, 8.396], [6.169, 7.696, 6.983], [6.127, 0.39, 8.548], [7.169, 7.571, 10.035], [5.512, 5.972, 13.116], [9.416, 6.224, 5.626], [9.2, 7.764, 6.12], [9.332, 3.241, 10.116], [4.446, 5.138, 9.814], [1.001, 1.699, 15.118], [0.626, 7.805, 11.372], [1.702, 8.523, 10.392], [8.571, 9.499, 9.074], [10.389, 3.931, 8.922], [5.677, 1.696, 13.312], [7.813, 1.078, 10.526], [5.701, 4.406, 12.721], [2.892, 7.412, 10.155], [9.1, 8.277, 13.029], [9.216, 4.729, 6.279], [3.746, 9.859, 6.746], [6.428, 7.874, 8.606], [5.076, 3.48, 6.117], [2.205, 9.547, 6.205], [0.645, 10.102, 6.049], [0.906, 2.618, 6.38], [0.977, 9.071, 9.017], [0.717, 1.18, 5.578], [6.572, 3.382, 10.519], [3.995, 2.358, 6.646], [5.842, 6.102, 6.685], [2.51, 2.918, 6.254], [4.596, 0.791, 9.029], [6.728, 9.067, 10.67], [0.59, 2.769, 8.0], [10.373, 3.712, 5.703], [4.268, 0.901, 10.607], [10.183, 8.895, 5.354], [7.916, 8.35, 21.091], [6.493, 3.556, 14.943], [4.84, 9.034, 17.442], [9.844, 4.555, 22.823], [5.301, 8.633, 20.204], [6.892, 1.867, 17.255], [2.704, 5.777, 19.068], [1.096, 0.42, 23.116], [6.344, 8.328, 24.213], [2.84, 3.082, 24.216], [6.344, 9.802, 22.824], [6.247, 5.673, 19.24], [1.794, 2.284, 16.944], [6.344, 1.83, 22.631], [1.142, 0.548, 20.96], [1.218, 3.125, 20.778], [4.592, 1.785, 24.588], [1.094, 1.79, 24.589], [4.505, 5.788, 17.111], [8.162, 4.912, 19.049], [9.844, 3.084, 24.216], [2.846, 9.805, 22.83], [9.711, 7.477, 20.572], [6.341, 3.08, 24.215], [7.948, 10.408, 17.424], [1.094, 7.038, 24.589], [9.847, 8.333, 24.218], [6.314, 1.84, 20.504], [2.844, 1.832, 22.63], [4.578, 0.634, 20.983], [4.594, 0.418, 23.115], [4.592, 5.666, 23.109], [10.031, 1.817, 20.403], [6.347, 7.078, 22.626], [1.099, 5.859, 21.021], [8.09, 1.785, 24.587], [1.178, 9.838, 19.179], [2.53, 7.733, 15.919], [2.906, 2.044, 20.468], [8.095, 7.035, 24.582], [1.093, 5.671, 23.113], [4.532, 7.516, 16.179], [1.09, 4.232, 24.642], [8.16, 1.035, 20.921], [0.358, 3.867, 17.173], [2.621, 3.294, 18.669], [4.593, 4.226, 24.637], [0.948, 4.589, 19.339], [5.37, 3.387, 17.515], [9.85, 1.834, 22.632], [2.845, 8.33, 24.216], [1.026, 8.387, 20.699], [0.394, 1.214, 18.599], [7.23, 3.015, 19.169], [9.658, 9.266, 19.36], [8.092, 4.228, 24.638], [8.112, 5.865, 20.968], [9.846, 9.805, 22.829], [0.392, 8.769, 17.308], [9.612, 3.637, 19.691], [6.343, 4.552, 22.824], [2.699, 7.138, 20.542], [2.739, 1.235, 12.916], [4.596, 7.033, 24.582], [2.843, 7.082, 22.629], [9.855, 7.084, 22.63], [9.063, 8.231, 15.735], [8.093, 5.667, 23.111], [2.91, 8.657, 19.178], [2.841, 4.554, 22.827], [8.094, 0.416, 23.116], [4.596, 9.475, 24.64], [8.093, 9.477, 24.641], [1.096, 9.48, 24.646], [4.471, 4.685, 18.978], [1.088, 9.422, 14.356], [6.529, 7.229, 20.54], [6.804, 9.876, 13.933], [4.564, 6.143, 20.952], [4.637, 3.205, 20.412], [8.647, 2.47, 16.589], [0.793, 3.916, 13.189], [9.428, 4.353, 14.844], [4.771, 4.219, 15.774], [7.678, 7.652, 18.66], [5.887, 0.768, 18.799], [3.069, 3.293, 15.783], [2.254, 0.424, 14.623], [4.176, 10.131, 14.389], [6.44, 7.793, 15.69], [2.959, 0.624, 19.0], [4.678, 5.967, 14.541], [0.509, 6.371, 14.638], [4.503, 9.904, 19.024], [7.634, 8.256, 14.318], [2.696, 0.493, 16.452], [8.759, 8.841, 17.7], [0.759, 8.022, 15.538], [5.898, 1.0, 15.826], [8.41, 4.996, 17.118], [9.985, 6.13, 19.055], [1.552, 3.819, 11.419]]}, "structure_after_r2SCAN": {"cell_angstrom": [10.5, 10.5, 30.0], "elements": "Si Si Si O O Si O Si O O O O O Si O Si O Si O O O Si O O Si O O O O O Si Si Si O Si Si O Si O O O O Si O Si O O O O O Si Si O O O Si Si O O O Si O O Si O O O O O O O O O O Hf O Hf Hf Hf O O Hf O O O O O O Hf Hf O Hf Hf O O Hf Hf O O Hf Hf Hf O O O Hf O Hf O Hf Hf O O O O O Hf O O Hf O O O O O O O O O O Hf O O O O O Hf O O Hf O O O Hf O Ta O O O O O O Sn O O O Ta O O O O O Ta Ta O Ta Ta O O O Sn", "tags": "011111111000010101011101111100100011001111100111110000000001000010010111211122221121122112212122121221212111221211121122111121211211222121222221111111111111111111111111111", "positions_angstrom": [[6.223, 4.49, 6.723], [6.083, 4.679, 9.694], [8.033, 2.671, 10.851], [4.864, 6.874, 11.932], [9.806, 5.854, 12.473], [3.797, 6.268, 10.849], [0.939, 4.784, 9.764], [10.58, 5.158, 13.734], [2.87, 5.35, 11.782], [4.187, 0.811, 6.072], [7.568, 8.087, 6.174], [6.368, 3.982, 8.251], [7.666, 4.291, 5.975], [5.827, 0.569, 14.336], [9.73, 7.758, 7.655], [6.708, 3.248, 13.323], [4.166, 2.169, 8.266], [9.684, 3.936, 16.389], [9.373, 4.705, 7.909], [8.086, 2.946, 12.482], [1.982, 2.1, 10.633], [2.853, 0.901, 11.322], [4.89, 8.663, 6.527], [2.247, 9.914, 11.116], [9.769, 7.348, 11.81], [6.894, 5.998, 10.19], [8.792, 7.434, 10.529], [7.069, 6.978, 13.228], [3.679, 10.112, 8.366], [10.27, 10.38, 7.383], [7.269, 10.313, 9.685], [9.988, 9.17, 8.396], [6.169, 7.696, 6.983], [6.127, 0.39, 8.548], [7.234, 7.595, 10.015], [5.701, 6.106, 13.095], [9.416, 6.224, 5.626], [9.2, 7.764, 6.12], [9.365, 3.228, 10.076], [4.537, 5.212, 9.82], [1.306, 1.819, 15.106], [0.75, 7.764, 11.328], [1.772, 8.56, 10.36], [8.571, 9.499, 9.074], [10.389, 3.931, 8.922], [5.847, 1.855, 13.312], [7.83, 1.085, 10.52], [5.913, 4.548, 12.691], [3.018, 7.511, 10.122], [9.308, 8.365, 12.984], [9.216, 4.729, 6.279], [3.746, 9.859, 6.746], [6.428, 7.874, 8.606], [5.076, 3.48, 6.117], [2.205, 9.547, 6.205], [0.645, 10.102, 6.049], [0.906, 2.618, 6.38], [0.977, 9.071, 9.017], [0.717, 1.18, 5.578], [6.617, 3.392, 10.52], [3.995, 2.358, 6.646], [5.842, 6.102, 6.685], [2.51, 2.918, 6.254], [4.596, 0.791, 9.029], [6.754, 9.069, 10.666], [0.59, 2.769, 8.0], [10.373, 3.712, 5.703], [4.332, 0.898, 10.609], [10.183, 8.895, 5.354], [8.294, 8.352, 21.057], [6.803, 3.712, 14.893], [5.179, 9.086, 17.439], [10.22, 4.535, 22.794], [5.584, 8.579, 20.235], [7.226, 1.885, 17.255], [3.059, 5.791, 19.044], [1.471, 0.4, 23.087], [6.72, 8.308, 24.184], [3.216, 3.061, 24.186], [6.72, 9.782, 22.794], [6.631, 5.662, 19.247], [2.142, 2.349, 16.921], [6.72, 1.809, 22.601], [1.508, 0.543, 20.928], [1.58, 3.129, 20.77], [4.968, 1.765, 24.559], [1.47, 1.77, 24.559], [4.868, 5.855, 17.151], [8.528, 4.892, 19.05], [10.22, 3.063, 24.186], [3.221, 9.785, 22.8], [10.096, 7.48, 20.557], [6.717, 3.06, 24.186], [8.296, 10.44, 17.387], [1.47, 7.018, 24.56], [10.223, 8.312, 24.188], [6.68, 1.814, 20.482], [3.22, 1.812, 22.6], [4.937, 0.601, 20.956], [4.97, 0.398, 23.086], [4.968, 5.646, 23.079], [10.393, 1.818, 20.385], [6.723, 7.058, 22.597], [1.47, 5.872, 20.991], [8.466, 1.765, 24.557], [1.519, 9.836, 19.135], [2.83, 7.806, 15.823], [3.255, 2.039, 20.447], [8.471, 7.015, 24.553], [1.469, 5.651, 23.083], [4.811, 7.565, 16.203], [1.466, 4.212, 24.612], [8.528, 1.017, 20.9], [0.678, 3.906, 17.156], [2.971, 3.305, 18.667], [4.968, 4.206, 24.607], [1.308, 4.596, 19.325], [5.74, 3.442, 17.51], [10.226, 1.814, 22.602], [3.221, 8.31, 24.186], [1.398, 8.395, 20.665], [0.752, 1.223, 18.585], [7.592, 3.004, 19.172], [10.005, 9.253, 19.322], [8.468, 4.207, 24.608], [8.492, 5.872, 20.942], [10.222, 9.784, 22.799], [0.696, 8.769, 17.26], [9.982, 3.635, 19.68], [6.719, 4.532, 22.794], [3.073, 7.147, 20.51], [2.874, 1.286, 12.878], [4.971, 7.013, 24.552], [3.219, 7.062, 22.599], [10.231, 7.064, 22.6], [9.33, 8.283, 15.685], [8.469, 5.647, 23.081], [3.248, 8.657, 19.126], [3.217, 4.534, 22.797], [8.47, 0.396, 23.086], [4.972, 9.455, 24.611], [8.469, 9.456, 24.612], [1.472, 9.46, 24.616], [4.834, 4.706, 19.014], [1.294, 9.501, 14.338], [6.908, 7.24, 20.503], [7.05, 10.028, 13.895], [4.906, 6.074, 20.914], [5.0, 3.172, 20.389], [8.964, 2.505, 16.565], [0.96, 3.959, 13.115], [9.702, 4.414, 14.845], [5.12, 4.306, 15.797], [7.936, 7.718, 18.633], [6.243, 0.761, 18.78], [3.426, 3.372, 15.786], [2.489, 0.48, 14.602], [4.416, 10.286, 14.357], [6.678, 7.888, 15.627], [3.321, 0.619, 18.979], [4.935, 6.054, 14.557], [0.783, 6.426, 14.54], [4.846, 9.904, 19.051], [7.859, 8.393, 14.274], [2.958, 0.546, 16.436], [9.073, 8.858, 17.663], [1.036, 8.056, 15.481], [6.191, 1.12, 15.8], [8.742, 5.03, 17.126], [10.334, 6.145, 19.034], [1.699, 3.888, 11.343]]}, "run_times": ["melt and quench of 2 cells with the learned potential PET-MAD, 64 runs (171 atoms): 2,475 to 5,397 s each on 4 vCPUs (AMD EPYC, Intel Xeon).", "r²SCAN relaxation, 128 runs (171 atoms): 139 to 2,448 s each on 16 vCPUs (AMD EPYC, Intel Xeon).", "HSE06 single point, 4 runs (171 atoms): 484 to 1,053 s each on 16 vCPUs (AMD EPYC, Intel Xeon)."]}